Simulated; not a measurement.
{"formula": "ScHfPt4Ga2", "space_group": "P-6m2", "property": "orbital make-up of the electronic states", "method": {"name": "r²SCAN, with Löwdin's projections of the states", "program": "our DFT code", "known_error": "In our tests on 61 crystals, our DFT code and VASP agreed within 0.05 eV on a centre and 1 point on a share nine times in ten, but another choice of orbitals often changes a share by 10 to 60% of itself, and typically moves a centre by 0.1 eV, or by 0.3 for an early metal's d and 0.7 for a metal's p."}, "notes": ["Our DFT code projects the states on free atoms' orbitals, made orthogonal by Löwdin's method, and our own script averages over energy, so counts and shares are approximate.", "A shell's centre is the mean energy of the middle 80% of its filled states, over all its element's atoms, and its marks are the means around their 10% and 90% points. Its count includes its share of the bonds, so a formally empty shell has one too.", "Energies are from the Fermi level, and states are counted down to −12 eV, or −17 for Sc 3d, Hf 5d, Ga 4s and Ga 4p. A shell may have gaps between its marks, so its centre is a mean and needn't be a level. Weight in a distant band can pull a mark far out, and the centre too.", "Densities of states are of both spins, and are converged to about 5%, except beside narrow peaks and in dips. Those at the Fermi level are averaged over about 0.1 eV, so beside a steep edge they take in its tail.", "The rest of the states lies in shells that aren't named, such as most elements' outer s, or in no orbital, as between the atoms. Most metals' empty p shells aren't projected on, so their neighbours' counts and shares take in part of that weight.", "The d shell of Sc is wide enough to take in part of the neighbours' states, so its weight in the filled states and at the Fermi level can be too high.", "These states are calculated without spin–orbit coupling, which would split Hf 5d and Pt 5d."], "values": {"filled_shells": {"Sc 3d": {"electrons_per_atom": 1.7, "centre_eV": -2.49, "lower_mark_eV": -6.1, "upper_mark_eV": -0.3}, "Hf 5d": {"electrons_per_atom": 2.8, "centre_eV": -3.11, "lower_mark_eV": -6.4, "upper_mark_eV": -0.4}, "Pt 5d": {"electrons_per_atom": 8.9, "centre_eV": -3.78, "lower_mark_eV": -5.7, "upper_mark_eV": -1.8}, "Ga 4s": {"electrons_per_atom": 1.2, "centre_eV": -7.2, "lower_mark_eV": -9.4, "upper_mark_eV": -1.7}, "Ga 4p": {"electrons_per_atom": 2.4, "centre_eV": -3.78, "lower_mark_eV": -6.8, "upper_mark_eV": -0.4}}, "states_at_the_fermi_level_per_eV_per_atom": 0.45, "mean_states_per_eV_per_atom_in_ranges_from_the_fermi_level": {"−1.5 to 0 eV": 0.46, "−0.3 to 0 eV": 0.51, "0 to 0.3 eV": 0.47, "0 to 1.5 eV": 0.35}, "shares_at_the_fermi_level_percent": {"Ga 4p": 30, "Pt 5d": 20, "Hf 5d": 17, "Sc 3d": 16, "Ga 4s": 2, "the rest": 15}, "states_at_the_fermi_level_per_eV_per_atom_of_its_element": {"Sc 3d": 0.56, "Hf 5d": 0.62, "Pt 5d": 0.18, "Ga 4s": 0.032, "Ga 4p": 0.55}}, "structure": {"cell": {"a": 4.264, "c": 8.654}, "sites": [["Sc", "1a", 0, 0, 0], ["Hf", "1d", "1/3", "2/3", 0.5], ["Pt", "2g", 0, 0, 0.3415], ["Pt", "2h", "1/3", "2/3", 0.1642], ["Ga", "2i", "2/3", "1/3", 0.2394]], "relaxed_in": "r²SCAN", "starting_structure": "a calculated one from the Open Quantum Materials Database"}, "ground_state": {"method": "r²SCAN", "program": "our DFT code", "energy_above_hull_meV_per_atom": 11, "magnetic_order": "none"}, "notes_on_the_results": {"notes": ["Within 1.5 eV of the Fermi level the density of states, per eV and atom and averaged over about 0.1 eV, is highest (0.81) at +1.45 eV. Within 1.5 eV of the Fermi level it is lowest (0.14) at +1.00 eV."]}, "run_times": {"this_property": ["Our DFT code, r²SCAN single point with density of states (8 atoms, 400 k-points, 2,592-point k-mesh for the density of states): 79 s on 4 vCPUs (AMD EPYC)."]}}